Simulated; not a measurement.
{"formula": "Sr2IrPt3Ge4", "space_group": "P-4m2", "property": "orbital make-up of the electronic states", "method": {"name": "r²SCAN, with Löwdin's projections of the states", "program": "our DFT code", "known_error": "In our tests on 61 crystals, our DFT code and VASP agreed within 0.05 eV on a centre and 1 point on a share nine times in ten, but another choice of orbitals often changes a share by 10 to 60% of itself, and typically moves a centre by 0.1 eV, or by 0.3 for an early metal's d and 0.7 for a metal's p."}, "notes": ["Our DFT code projects the states on free atoms' orbitals, made orthogonal by Löwdin's method, and our own script averages over energy, so counts and shares are approximate.", "A shell's centre is the mean energy of the middle 80% of its filled states, over all its element's atoms, and its marks are the means around their 10% and 90% points. Its count includes its share of the bonds, so a formally empty shell has one too.", "Energies are from the Fermi level, and states are counted down to −12 eV, or −17 for Ge 4s and Ge 4p. A shell may have gaps between its marks, so its centre is a mean and needn't be a level. Weight in a distant band can pull a mark far out, and the centre too.", "Densities of states are of both spins, and are converged to about 5%, except beside narrow peaks and in dips. Those at the Fermi level are averaged over about 0.1 eV, so beside a steep edge they take in its tail.", "The rest of the states lies in shells that aren't named, such as most elements' outer s, or in no orbital, as between the atoms. Most metals' empty p shells aren't projected on, so their neighbours' counts and shares take in part of that weight.", "The empty d shell of Sr is projected on for the shares, and not for the counts.", "The d shell of Sr is wide enough to take in part of the neighbours' states, so its weight at the Fermi level can be too high.", "These states are calculated without spin–orbit coupling, which would split Ir 5d and Pt 5d."], "values": {"filled_shells": {"Ir 5d": {"electrons_per_atom": 8.2, "centre_eV": -3.08, "lower_mark_eV": -5.4, "upper_mark_eV": -1.5}, "Pt 5d": {"electrons_per_atom": 9.0, "centre_eV": -3.98, "lower_mark_eV": -5.8, "upper_mark_eV": -2.1}, "Ge 4s": {"electrons_per_atom": 1.5, "centre_eV": -9.14, "lower_mark_eV": -11.1, "upper_mark_eV": -2.5}, "Ge 4p": {"electrons_per_atom": 3.0, "centre_eV": -3.85, "lower_mark_eV": -6.7, "upper_mark_eV": -0.6}}, "states_at_the_fermi_level_per_eV_per_atom": 0.39, "mean_states_per_eV_per_atom_in_ranges_from_the_fermi_level": {"−1.5 to 0 eV": 0.41, "−0.3 to 0 eV": 0.37, "0 to 0.3 eV": 0.47, "0 to 1.5 eV": 0.42}, "shares_at_the_fermi_level_percent": {"Ge 4p": 34, "Pt 5d": 22, "Sr 4d": 17, "Ir 5d": 16, "Ge 4s": 4, "the rest": 8}, "states_at_the_fermi_level_per_eV_per_atom_of_its_element": {"Sr 4d": 0.33, "Ir 5d": 0.6, "Pt 5d": 0.28, "Ge 4s": 0.04, "Ge 4p": 0.33}}, "structure": {"cell": {"a": 4.277, "c": 10.525}, "sites": [["Sr", "2g", 0, 0.5, 0.2538], ["Ir", "1a", 0, 0, 0], ["Pt", "1b", 0.5, 0.5, 0], ["Pt", "2g", 0, 0.5, 0.6276], ["Ge", "1c", 0.5, 0.5, 0.5], ["Ge", "1d", 0, 0, 0.5], ["Ge", "2g", 0, 0.5, 0.8701]], "relaxed_in": "r²SCAN", "starting_structure": "a calculated one from the Alexandria database"}, "ground_state": {"method": "r²SCAN", "program": "our DFT code", "energy_above_hull_meV_per_atom": 19, "magnetic_order": "none"}, "notes_on_the_results": {"notes": ["Within 1.5 eV of the Fermi level the density of states, per eV and atom and averaged over about 0.1 eV, is highest (0.55) at −0.50 eV. Within 1.5 eV of the Fermi level it is lowest (0.20) at +1.45 eV."]}, "run_times": {"this_property": ["Our DFT code, r²SCAN single point with density of states, 2 runs (10 atoms, 256 k-points, 1,575-point k-mesh for the density of states): 24 to 34 s each on 16 vCPUs (AMD EPYC).", "Of these, the runs added for the analysis of the shells (methods run: r²SCAN) used 9.1 vCPU-minutes.", "Of these, the runs added for the analysis of the Fermi level (methods run: r²SCAN) used 6.4 vCPU-minutes.", "A calculation may also rest on runs that weren't added for it."]}}